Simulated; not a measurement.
{"material": "RuO₂ on H-terminated diamond(110)", "family": "contacts to diamond", "design": {"semiconductor": "diamond", "face": "(110)", "contact": "RuO2", "termination": "H"}, "name": "RuO₂ on H-terminated diamond(110)", "semiconductor": "diamond", "semiconductor_face": "(110)", "contact": "RuO2", "contact_structure": "rutile type", "contact_space_group": "P4_2/mnm", "spin": "none, so any magnetic order is left out", "terminating_element": "H", "segregated_element": null, "method": "Periodic cells of alternating semiconductor and contact, each with two interfaces and its own orientation of the contact, which takes the strain. The learned potential PET-MAD chose each cell's endings and arrangement. Our DFT code then relaxed all but the semiconductor's middle in r²SCAN (PAW, 480 eV). A barrier joins r²SCAN's Fermi level to the bulk's HSE06 band edges through the electrostatic potential in that middle, with spin–orbit coupling in the valence edge. It and the interface energy are means of the cell's two interfaces. The interface energy is against the bulk semiconductor and the strained contact, whose strain energy is the learned potential's, at the chemical potentials given, which are in the middle of any range that is left free, and against the pure element for any added atoms. That with no reservoir has each cell at the potentials that favour it least, of those that the two crystals allow. A relaxation has settled once its forces are under 0.12 eV/Å and the next step promises under 0.03 eV, or once they are under 0.35 eV/Å and two steps have gained under 0.03 eV.", "check_against_measurements": {"summary": "This method failed its comparison with measurements on such contacts. Against published hole barriers of 38 contacts on bare or terminated diamond, it was 0.62 eV off (root mean square), and 0.31 eV too high on average. The difference between two contacts or terminations was 0.66 eV off, which ties with the 0.67 eV of predicting none. Compounds and interface energies are unchecked. That comparison came before terminated faces were made to keep their order, and a rerun of most of those cases was no better. The calculated gap is 5.30 eV, against a measured 5.47 (as quoted by Baumann and Nemanich, Journal of Applied Physics 83, 2072, 1998). So these values are this method's, and aren't known to be a real contact's.", "properties": {}}, "notes": ["with one cell, the barrier is that of the arrangement found, and another search could give a different one", "every interface is clean and at 0 K; the search lets the outer 3 to 4 Å of each crystal mix, which for a reactive metal can take up most or all of the contact, as that may be only 11 Å thick", "the search is short and can miss the lowest arrangement, and the barriers have no image lowering or band bending", "the k-mesh is shifted to leave out the zone's centre, so states at a band's very edge aren't sampled; a negative barrier means that the Fermi level lies in the band, and its size is rough", "VASP supplied the band edges' small steps from the k-mesh to the true extrema, and the spin–orbit shift", "each face has one terminating atom for each of its outer atoms, and the search favoured arrangements that keep that layer on it under the contact"], "caution": "Some of these results are doubtful; see the notes after them.", "electron_barrier_eV": 5.02, "hole_barrier_eV": 0.27, "hse06_band_gap_eV": 5.3, "interface_energy_J_per_m2": 0.8, "interface_energy_with_no_reservoir_J_per_m2": 1.07, "values_are": "means over the cells", "cells_without_a_result": 0, "barrier_standard_error_eV": 0.14, "barrier_standard_error_is": "from the 0.14 eV by which such a contact's cells usually scatter", "chemical_potentials_against_the_elements_eV": {"C": 0.0, "Ru": -1.77, "O": -0.89}, "cells": [{"contact_face": "(100)", "contact_strains_percent": [-0.8, -2.6], "area_angstrom2": 26.9, "formula": "C72H12O25Ru12", "electron_barrier_eV": 5.02, "hole_barrier_eV": 0.27, "interface_energy_J_per_m2": 0.8, "k_mesh": [6, 4, 1], "largest_force_eV_per_angstrom": 0.297, "relaxation_settled": true, "thickest_mixed_layer_angstrom": 0.0, "contact_atoms": 37, "contact_atoms_over_3.6_angstrom_from_the_semiconductors": 33, "structure_from_the_learned_potential": {"lattice_angstrom": [[2.518, 3.561, 0.0], [-5.035, 3.561, 0.0], [0.909, -2.651, 33.644]], "species": ["Ru", "Ru", "O", "O", "O", "O", "Ru", "Ru", "O", "O", "H", "H", "H", "H", "H", "H", "C", "C", "C", "C", "C", "C", "C", "C", "C", "C", "C", "C", "C", "C", "C", "C", "C", "C", "C", "C", "C", "C", "C", "C", "C", "C", "C", "C", "C", "C", "C", "C", "C", "C", "C", "C", "C", "C", "C", "C", "C", "C", "C", "C", "C", "C", "C", "C", "C", "C", "C", "C", "C", "C", "C", "C", "C", "C", "C", "C", "C", "C", "C", "C", "C", "C", "C", "C", "C", "C", "C", "C", "H", "H", "H", "H", "H", "H", "O", "O", "O", "Ru", "Ru", "O", "O", "O", "O", "Ru", "Ru", "O", "O", "O", "O", "Ru", "Ru", "O", "O", "O", "O", "Ru", "Ru", "O", "O", "O", "O"], "cartesian_positions_angstrom": [[-1.267, 5.086, -13.374], [1.249, 3.304, -13.376], [-3.027, 5.266, -12.498], [-0.509, 3.486, -12.497], [-3.038, 2.582, -11.931], [-0.521, 0.8, -11.932], [-3.743, 4.258, -11.095], [-1.223, 2.476, -11.093], [-2.16, 3.824, -10.11], [0.352, 2.033, -10.097], [-0.016, 3.239, -7.806], [-1.276, 4.768, -7.805], [-3.793, 4.778, -7.806], [-1.276, 1.2, -7.801], [-2.531, 6.81, -7.807], [-2.526, 3.256, -7.803], [-1.273, 5.362, -6.89], [-0.02, 2.65, -6.889], [-2.533, 2.657, -6.892], [-1.278, 1.799, -6.888], [1.243, 1.805, -6.888], [-2.531, 6.217, -6.89], [-1.273, 4.449, -5.663], [-2.53, 3.564, -5.662], [1.245, 4.448, -5.661], [-0.013, 3.563, -5.663], [-3.788, 4.45, -5.664], [-5.049, 3.566, -5.661], [-1.267, 5.34, -4.405], [-2.526, 6.23, -4.406], [-2.528, 2.672, -4.405], [-0.01, 2.671, -4.405], [-1.27, 1.781, -4.405], [1.249, 1.78, -4.405], [-2.518, 3.561, -3.147], [-1.259, 4.451, -3.147], [-2.518, 7.121, -3.147], [-3.777, 4.451, -3.147], [0.0, 3.561, -3.147], [-1.259, 0.89, -3.147], [-1.259, 5.341, -1.888], [-2.518, 2.67, -1.888], [-3.777, 5.341, -1.888], [-2.518, 6.231, -1.888], [-1.259, 1.78, -1.888], [0.0, 2.67, -1.888], [-2.518, 3.561, -0.629], [-1.259, 4.451, -0.629], [-2.518, 7.121, -0.629], [-3.777, 4.451, -0.629], [0.0, 3.561, -0.629], [1.259, 4.451, -0.629], [-1.259, 5.341, 0.629], [-2.518, 2.67, 0.629], [-3.777, 5.341, 0.629], [-2.518, 6.231, 0.629], [-1.259, 1.78, 0.629], [0.0, 2.67, 0.629], [-2.518, 3.561, 1.888], [-1.259, 4.451, 1.888], [-2.518, 7.121, 1.888], [-3.777, 4.451, 1.888], [0.0, 3.561, 1.888], [1.259, 4.451, 1.888], [-1.259, 5.341, 3.147], [-2.518, 2.67, 3.147], [-3.777, 5.341, 3.147], [-2.518, 6.231, 3.147], [-1.259, 1.78, 3.147], [0.0, 2.67, 3.147], [1.261, 4.451, 4.406], [-3.776, 4.454, 4.408], [-0.0, 3.564, 4.404], [0.003, -0.0, 4.407], [-2.52, 3.561, 4.405], [-1.262, 4.452, 4.407], [-2.52, 2.671, 5.663], [-1.26, 1.788, 5.661], [-3.776, 5.346, 5.666], [0.0, 2.671, 5.662], [-2.518, 6.232, 5.666], [-1.261, 5.347, 5.663], [-2.519, 3.581, 6.889], [-3.778, 4.434, 6.894], [1.257, 4.437, 6.889], [-0.003, 0.021, 6.894], [-1.262, 4.437, 6.891], [-0.002, 3.585, 6.888], [-2.522, 2.983, 7.8], [0.004, 2.994, 7.805], [-3.77, 5.027, 7.81], [-1.262, 1.474, 7.803], [-2.523, 6.549, 7.808], [-1.26, 5.028, 7.808], [-3.69, 3.063, 9.738], [-1.142, 3.912, 10.178], [1.298, 2.194, 10.181], [-2.971, 4.086, 10.885], [-0.272, 2.564, 11.159], [0.382, 0.864, 11.948], [-2.092, 2.615, 11.952], [-2.132, 5.266, 12.446], [0.414, 3.531, 12.557], [-0.385, 5.129, 13.374], [2.187, 3.308, 13.37], [-1.113, 1.369, 14.233], [-3.632, 3.151, 14.257], [-1.118, 4.046, 14.809], [1.412, 2.256, 14.807], [-0.36, 2.434, 15.664], [-2.872, 4.222, 15.682], [-2.117, 2.616, 16.54], [0.397, 0.837, 16.539], [0.395, 3.501, 17.101], [-2.116, 5.289, 17.104], [-0.354, 5.106, 17.968], [2.159, 3.329, 17.967], [-1.109, 1.373, 18.831], [-3.628, 3.152, 18.828], [-1.108, 4.045, 19.405], [1.41, 2.264, 19.404]]}, "structure_relaxed_in_r2scan": {"lattice_angstrom": [[2.518, 3.561, 0.0], [-5.035, 3.561, 0.0], [0.89, -2.698, 33.686]], "species": ["Ru", "Ru", "O", "O", "O", "O", "Ru", "Ru", "O", "O", "H", "H", "H", "H", "H", "H", "C", "C", "C", "C", "C", "C", "C", "C", "C", "C", "C", "C", "C", "C", "C", "C", "C", "C", "C", "C", "C", "C", "C", "C", "C", "C", "C", "C", "C", "C", "C", "C", "C", "C", "C", "C", "C", "C", "C", "C", "C", "C", "C", "C", "C", "C", "C", "C", "C", "C", "C", "C", "C", "C", "C", "C", "C", "C", "C", "C", "C", "C", "C", "C", "C", "C", "C", "C", "C", "C", "C", "C", "H", "H", "H", "H", "H", "H", "O", "O", "O", "Ru", "Ru", "O", "O", "O", "O", "Ru", "Ru", "O", "O", "O", "O", "Ru", "Ru", "O", "O", "O", "O", "Ru", "Ru", "O", "O", "O", "O"], "cartesian_positions_angstrom": [[-1.257, 5.11, -13.411], [1.26, 3.328, -13.411], [-3.025, 5.282, -12.532], [-0.505, 3.501, -12.531], [-3.037, 2.592, -11.972], [-0.519, 0.814, -11.98], [-3.743, 4.266, -11.123], [-1.224, 2.485, -11.12], [-2.189, 3.792, -10.124], [0.329, 2.012, -10.132], [0.009, 3.238, -7.82], [-1.255, 4.769, -7.814], [-3.763, 4.773, -7.812], [-1.241, 1.205, -7.815], [-2.512, 6.816, -7.819], [-2.503, 3.253, -7.812], [-1.25, 5.363, -6.899], [0.008, 2.652, -6.902], [-2.508, 2.657, -6.9], [-1.251, 1.799, -6.899], [1.27, 1.804, -6.897], [-2.507, 6.22, -6.904], [-1.253, 4.449, -5.668], [-2.51, 3.563, -5.665], [1.265, 4.446, -5.666], [0.005, 3.563, -5.668], [-3.766, 4.45, -5.667], [-5.026, 3.567, -5.667], [-1.254, 5.341, -4.405], [-2.512, 6.23, -4.407], [-2.515, 2.671, -4.404], [0.002, 2.67, -4.405], [-1.258, 1.782, -4.404], [1.261, 1.783, -4.405], [-2.518, 3.561, -3.147], [-1.259, 4.451, -3.147], [-2.518, 7.121, -3.147], [-3.777, 4.451, -3.147], [0.0, 3.561, -3.147], [-1.259, 0.89, -3.147], [-1.259, 5.341, -1.888], [-2.518, 2.67, -1.888], [-3.777, 5.341, -1.888], [-2.518, 6.231, -1.888], [-1.259, 1.78, -1.888], [0.0, 2.67, -1.888], [-2.518, 3.561, -0.629], [-1.259, 4.451, -0.629], [-2.518, 7.121, -0.629], [-3.777, 4.451, -0.629], [0.0, 3.561, -0.629], [1.259, 4.451, -0.629], [-1.259, 5.341, 0.629], [-2.518, 2.67, 0.629], [-3.777, 5.341, 0.629], [-2.518, 6.231, 0.629], [-1.259, 1.78, 0.629], [0.0, 2.67, 0.629], [-2.518, 3.561, 1.888], [-1.259, 4.451, 1.888], [-2.518, 7.121, 1.888], [-3.777, 4.451, 1.888], [0.0, 3.561, 1.888], [1.259, 4.451, 1.888], [-1.259, 5.341, 3.147], [-2.518, 2.67, 3.147], [-3.777, 5.341, 3.147], [-2.518, 6.231, 3.147], [-1.259, 1.78, 3.147], [0.0, 2.67, 3.147], [1.264, 4.448, 4.407], [-3.774, 4.452, 4.407], [-0.001, 3.564, 4.406], [0.004, -0.001, 4.406], [-2.52, 3.563, 4.402], [-1.259, 4.451, 4.406], [-2.516, 2.671, 5.663], [-1.26, 1.786, 5.667], [-3.777, 5.345, 5.669], [0.002, 2.667, 5.667], [-2.517, 6.228, 5.668], [-1.258, 5.346, 5.667], [-2.522, 3.577, 6.898], [-3.778, 4.432, 6.901], [1.261, 4.432, 6.898], [-0.0, 0.017, 6.901], [-1.264, 4.43, 6.896], [-0.002, 3.584, 6.895], [-2.522, 2.987, 7.814], [0.002, 2.991, 7.81], [-3.779, 5.026, 7.816], [-1.26, 1.471, 7.81], [-2.516, 6.55, 7.817], [-1.266, 5.018, 7.814], [-3.701, 3.035, 9.785], [-1.138, 3.952, 10.251], [1.347, 2.2, 10.248], [-2.976, 4.06, 10.916], [-0.29, 2.516, 11.152], [0.371, 0.834, 11.972], [-2.098, 2.582, 11.973], [-2.143, 5.237, 12.481], [0.41, 3.508, 12.55], [-0.391, 5.094, 13.381], [2.171, 3.281, 13.38], [-1.111, 1.356, 14.235], [-3.63, 3.136, 14.258], [-1.11, 4.035, 14.813], [1.412, 2.252, 14.813], [-0.362, 2.418, 15.669], [-2.875, 4.206, 15.686], [-2.129, 2.585, 16.538], [0.384, 0.808, 16.539], [0.388, 3.479, 17.113], [-2.133, 5.256, 17.114], [-0.356, 5.095, 17.964], [2.159, 3.317, 17.964], [-1.109, 1.362, 18.833], [-3.626, 3.144, 18.83], [-1.11, 4.03, 19.414], [1.406, 2.251, 19.414]]}}], "notes_on_the_results": {"notes": ["at hole barriers under 0.59 eV the Fermi level is inside r²SCAN's own valence band, whose holes may hold the barrier up", "the search could add or remove atoms at the chemical potentials given, as if from a reservoir, and the interface energy includes what that gained; had the two crystals been their only source, with pure elements left over, the same cells would give 1.07 J/m², or less if those elements reacted in turn"]}, "run_times": ["structure search with the learned potential PET-MAD (121 atoms): 945 s on 16 vCPUs (AMD EPYC).", "r²SCAN relaxation in our DFT code (121 atoms): 146 s on 16 vCPUs (Intel Xeon).", "r²SCAN single point in our DFT code (121 atoms): 164 s on 16 vCPUs (AMD EPYC)."]}